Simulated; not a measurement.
{"fragment": "SiClOH", "formula": "SiHOCl", "face": "hexagonal MoSi₂(10-11)", "about": "Part of a network of reactions for the thermal atomic layer deposition of MoSi2 on itself. The slab was cut from the crystal at rev-vdW-DF2's lattice (a = 4.612, c = 6.600 Å), and is 6.8 Å thick, with its lowest 45% of atoms held and Si outermost. In rev-vdW-DF2 it had the lowest surface energy, by only 0.7%, of 24 endings of 6 low-index faces that aren't polar, each in its smallest cell, at chemical potentials midway between those of the film's equilibria with its two neighbouring solids. In rev-vdW-DF2's tests of this slab with Cl, CO and an adatom, a finer k-mesh than the energies' moved an energy of adsorption by up to 0.02 eV (1.5%), a wider cell (where the site was the same) by 0.02 eV (1.3%), and more held layers by 0.03 eV (2.0%), where the percentages are of those energies' mean size. The solid MoSi2 of a cycle's reactions is the usual form, against which this one's static energy is +0.028 eV an atom in rev-vdW-DF2. The film is taken to be this form of the crystal, though it may grow in another, or be amorphous.", "method": "Plane-wave PAW DFT. rev-vdW-DF2 made the structures and vibrations, from starts that learned potentials proposed, and r²SCAN+rVV10, optB88-vdW and RPBE are single points on those structures. optB88-vdW is close kin to rev-vdW-DF2, so their agreement shows little, and RPBE has no dispersion, so it binds large fragments too weakly. A star marks what is adsorbed. Each fragment is alone in its cell on a clean face, where a film that grows is crowded and rough. Energies are electronic, with no zero-point energy unless they say so. The slab is Mo18Si42, with its lowest 27 atoms held, in a cell of 1.07 nm² by 22.5 Å, with a dipole correction. Its k-mesh is 2×2 shifted for structures and 3×3 for energies, which are extrapolated from a Gaussian smearing of 0.2 eV. Each energy had a search for lower electronic states. rev-vdW-DF2's also tested for a magnet, and the other methods have spin only where it found one. Free molecules and solids were relaxed in rev-vdW-DF2 too, in cells and meshes of their own, and each method has one cutoff for them and the slab. Atoms count as bonded within 1.22 times the sum of their covalent radii plus 0.1 Å, and hollows of different stacking aren't told apart. Wavenumbers are with the slab held still, so by the reduced mass the stretch of a bond to one of its atoms is too low, by up to about half where that atom is much the lighter.", "search": "The learned potential PET-MAD relaxed 112 starts, which were made by docking it at random sites. It then tried 64 changes to the lowest. Another learned potential relaxed 144 more starts. DFT relaxed 5 of the proposed structures.", "known_errors": ["Against 9 binding energies of H, O and small molecules on Ru, Rh and Ir, derived from measurements, the mean absolute error was 0.33 eV (29% of the mean size) in rev-vdW-DF2, 0.49 (43%) in r²SCAN+rVV10, 0.33 (29%) in optB88-vdW and 0.29 (25%) in RPBE. In rev-vdW-DF2, all of them were too strong. RPBE's error is mostly that of NH₃ and two alkanes, which it binds too weakly or not at all. In rev-vdW-DF2, 7 differences between them of over 0.2 eV (0.61 on average) were 25% off, and 100% had the right sign. So rev-vdW-DF2 missed our pass mark (0.2 eV and 25%, with differences under 50% off and 85% right in sign). Trends between faces are barely tested. No measured case had a halogen, a precursor or a large ligand, or was on Mo or a compound.", "A random 75 early fragments were searched again, about three times as hard and from another seed. In rev-vdW-DF2 that found a state over 0.1 eV lower (3% of a mean formation energy) in 6 of them, by at most 0.8 eV. The larger ones among them had had about 50 to 65 starts on PET-MAD, where later ones have 112."], "first_starts_that_became_something_else_on_PET-MAD": {"SiOH* + Cl*": 10, "OH* + SiCl*": 2, "OH* + Cl* + Si*": 2}, "formation_energy_eV": {"reaction": "H2O(g) + SiH4(g) + HCl(g) → SiClOH* + 3 H2(g)", "rev-vdW-DF2": -2.69, "r²SCAN+rVV10": -2.82, "optB88-vdW": -2.6, "RPBE": -1.69, "range": "1.13 eV, 46% of their mean size (0.22 eV without RPBE)", "signs": "agree"}, "in_rev-vdW-DF2": {"bonded": "O to 1 Si; Si to 2 Mo and 3 Si", "bonds_to_the_slab_Å": {"O1–Si(s)": [1.85], "Si3–Mo(s)": [2.53, 2.57], "Si3–Si(s)": [2.74, 2.75, 2.81]}, "own_bonds_Å": {"O1–H2": 0.98, "O1–Si3": 1.87, "Si3–Cl4": 2.09}, "bader_charge_e": -0.5, "bader_charges_e": {"O1": -1.45, "H2": 0.58, "Si3": 1.11, "Cl4": -0.73}, "work_function_eV": {"clean": 5.07, "with_it": 4.88}, "d_band_centre_of_the_bonded_atoms_when_clean_eV": -0.19, "largest_move_of_a_slab_atom_Å": 0.23, "poses_and_their_eV_above_it_on_the_structures_mesh": [["O to 1 Si; Si to 2 Mo and 3 Si", 0.0], ["Si to 1 Mo and 1 Si", 0.08], ["O to 1 Si; Si to 1 Mo and 1 Si", 0.15], ["O to 1 Si; Si to 1 Mo and 2 Si", 0.29]], "structure_Å": "O1 0.00 0.00 1.12; H2 -0.76 0.04 1.74; Si3 0.81 1.58 0.52; Cl4 1.53 2.08 2.42; Si(s) -0.36 -0.66 -0.57; Mo(s) 1.80 0.68 -1.62; Mo(s) 0.41 3.48 -1.16; Si(s) 2.89 2.96 -0.60; Si(s) -1.89 2.15 0.00"}, "run_times": ["a search for a fragment's poses with the learned potential PET-MAD (64 atoms): 482 s on 16 vCPUs (Intel Xeon).", "relaxations with a learned potential, and not DFT (64 atoms): 20 s on one shared H100.", "rev-vdW-DF2 relaxation of a slab, 6 runs (60 to 64 atoms): 35 to 148 s each on 16 vCPUs (AMD EPYC, Intel Xeon).", "rev-vdW-DF2 single point on a slab, with a search for lower electronic states, 4 runs (60 to 64 atoms): 17 to 374 s each on 16 vCPUs (AMD EPYC, Intel Xeon).", "r²SCAN+rVV10 single point on a slab, with a search for lower electronic states, 2 runs (60 to 64 atoms): 61 to 222 s each on 16 vCPUs (AMD EPYC, Intel Xeon).", "optB88-vdW single point on a slab, with a search for lower electronic states, 2 runs (60 to 64 atoms): 44 to 101 s each on 16 vCPUs (Intel Xeon).", "RPBE single point on a slab, with a search for lower electronic states, 2 runs (60 to 64 atoms): 16 to 34 s each on 16 vCPUs (AMD EPYC, Intel Xeon).", "rev-vdW-DF2 force constants of an adsorbate by finite differences in the DFT code (64 atoms): 388 s on 16 vCPUs (Intel Xeon)."]}